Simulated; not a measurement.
{"material": "P6₃/mcm Hf₅Al₃N(10-10) on P4/mmm Sr₂Nb₅O₉(001)", "family": "joints between two conductors", "design": {"substrate": "Sr2Nb5O9", "film": "Hf5Al3N", "fit": 1}, "method": "One abrupt interface between two stoichiometric slabs in vacuum, at 0 K, with the film strained to the substrate. Indices are on the axes of each space group's standard setting. Each crystal was relaxed beforehand in r²SCAN+rVV10 in VASP. The learned potential PET-MAD ranked its faces and endings, and with D3 chose the arrangement, and but for magnetic metals and some other magnets set the film's thinning and inner displacements and each slab's far face, which DFT holds as they are. r²SCAN+rVV10 in our DFT code (PAW, 480 eV, dipole correction) relaxed up to 6 Å on each side of the interface, and the same atoms of each slab alone, for up to three pairs of endings. The values are those of the pair with the highest work of separation less the cost of its two cuts, which is the potential's less what the bare slabs gain in DFT.", "check_against_measurements": {"summary": "The works were compared with published values for 30 pairs. The 6 pairs of solid elements, whose values rest on estimated surface energies, were 0.27 J/m² off (root mean square), but the 24 of a metal on a carbide, nitride or boride, mostly measured as liquid drops and then raised by 28% (the median by which the solid metals' calculated surface energies exceed their liquids' measured surface tensions), were 1.3 J/m² too high on average, and their differences hardly beat predicting none (1.15 against 1.26 J/m²). The work functions of 41 faces, nearly all of elements, were 0.31 eV off, and 0.11 eV too low on average. Works between other compounds, and the distance, are unchecked. About a fifth of the library was added after this comparison: most of its magnets, ordered alloys and semimetals, every crystal of over 24 atoms, and those with Pr, Nd or a noble gas.", "properties": {"work of separation": {"bar": "missed, with an error in a change of 1.18 J/m², against a bar of 0.45 and 1.44 for predicting no change", "least_change_taken_as_resolved": "1.45 J/m²"}, "contact potential": {"bar": "missed, with an error in a change of 0.41 eV, against a bar of 0.30 and 0.82 for predicting no change", "least_change_taken_as_resolved": "0.45 eV"}}}, "warnings": ["Nothing tests how far the two crystals would react in time, or whether this interface could be grown. Other faces, endings or oxygen contents can give very different values."], "substrate": {"formula": "Sr2Nb5O9", "space_group": "P4/mmm", "lattice_lengths_A": [4.14, 4.14, 12.001], "face": "(001)", "cells_in_the_ending": 1, "outer_planes_before_relaxing": "NbO₂, Nb₂O at 2.1 Å", "on_the_relaxed_bare_face": "each element's outermost atom lies at a depth of 0.0 Å for O, 0.1 Å for Nb and 5.9 Å for Sr", "bare_work_function_eV": 2.96}, "film": {"formula": "Hf5Al3N", "space_group": "P6_3/mcm", "lattice_lengths_A": [8.031, 8.031, 5.629], "face": "(10-10)", "cells_in_the_ending": 1, "outer_planes_before_relaxing": "Al₂, Hf₂ at 0.5 Å, Hf₂ at 1.2 Å, Hf₂Al₂N₂ at 2.8 Å", "on_the_relaxed_bare_face": "each element's outermost atom lies at a depth of 0.0 Å for Al, 0.5 Å for Hf and 2.9 Å for N", "note": "The lattice lengths are the unstrained crystal's, and the bare levels the strained film's.", "bare_work_function_eV": 4.7}, "fit": "3 cells of Hf₅Al₃N(10-10) on 8 of Sr₂Nb₅O₉(001), with [1-210] along [100], in 137.1 Å² and 236 atoms; the film is strained by +3.1% and −1.9% in the plane and +0.0% along its normal", "values": {"work_of_separation_J_per_m2": 1.71, "shortest_distance_across_A": 1.9, "contact_potential_eV": 1.75}, "standard_errors": {}, "definitions": {"work_of_separation_J_per_m2": "The energy to part the interface into two relaxed slabs, with the film still strained.", "shortest_distance_across_A": "The shortest distance between an atom of the substrate and one of the film.", "contact_potential_eV": "The film's work function less the substrate's, on the bare faces that join."}, "search": ["the learned potential PET-MAD, with D3's dispersion, relaxed 32 placings of 2 pairs of endings, and has a work of separation of 2.06 J/m² for this one", "Sr₂Nb₅O₉ ends, before relaxing and in one cell of its face, in NbO₂, Nb₂O at 2.1 Å", "Hf₅Al₃N ends, before relaxing and in one cell of its face, in Al₂, Hf₂ at 0.5 Å, Hf₂ at 1.2 Å, Hf₂Al₂N₂ at 2.8 Å"], "other_endings": ["in the same DFT with Sr₂Nb₅O₉ ending in SrO, NbO₂ at 2.0 Å, which ranks 0.40 J/m² behind: contact potential +3.24 eV and work of separation 1.29 J/m², with a bare work function of 1.47 eV for Sr₂Nb₅O₉ and Hf–O nearest across (its joined cell's furthest atom, of Hf, moved 0.79 Å)"], "bonding": "shortest distance across 1.90 Å (Al–O, the film's atom first); contacts within 1.17 times their covalent radii and 0.7 Å of both atoms' shortest: Al–O 4.4 per nm² at 1.90–1.97 Å, Hf–O 4.4 per nm² at 2.15–2.24 Å, Hf–Nb 2.2 per nm² at 2.93–3.35 Å", "structure": {"cell_A": [[8.28, 0.0, 0.0], [0.0, 16.56, 0.0], [0.0, 0.0, 38.4]], "symbols": "Sr O Nb O O O Sr O O Nb Nb Nb O Nb O O Sr O Nb O O O Sr O O Nb Nb Nb O Nb O O Sr O Nb O O O Sr O O Nb Nb Nb O Nb O O Sr O Nb O O O Sr O O Nb Nb Nb O Nb O O Sr O Nb O O O Sr O O Nb Nb Nb O Nb O O Sr O Nb O O O Sr O O Nb Nb Nb O Nb O O Sr O Nb O O O Sr O O Nb Nb Nb O Nb O O Sr O Nb O O O Sr O O Nb Nb Nb O Nb O O Al Al Hf Hf Hf Hf Hf Hf Al Al N N Hf Hf Hf Hf Al Al Al Al Hf Hf Hf Hf Hf Hf Al Al N N Hf Hf Hf Hf Al Al Al Al Hf Hf Hf Hf Hf Hf Al Al N N Hf Hf Hf Hf Al Al Al Al Hf Hf Hf Hf Hf Hf Al Al N N Hf Hf Hf Hf Al Al Al Al Hf Hf Hf Hf Hf Hf Al Al N N Hf Hf Hf Hf Al Al Al Al Hf Hf Hf Hf Hf Hf Al Al N N Hf Hf Hf Hf Al Al", "substrate_atoms": 128, "positions_from_the_learned_potential_A": [[0.02, 0.0, 7.26], [2.05, 2.05, 6.92], [2.07, 2.07, 8.87], [8.28, 2.07, 8.87], [2.08, 16.56, 8.87], [2.06, 2.06, 10.82], [0.01, 0.0, 11.05], [8.28, 2.09, 12.74], [2.05, 0.0, 12.76], [2.06, 2.08, 12.94], [0.0, 2.07, 14.88], [2.04, 16.55, 14.92], [8.26, 16.56, 14.87], [2.06, 2.11, 17.1], [8.23, 2.2, 16.97], [1.89, 0.0, 17.01], [0.02, 4.14, 7.26], [2.05, 6.19, 6.92], [2.07, 6.21, 8.87], [8.28, 6.21, 8.87], [2.08, 4.14, 8.87], [2.06, 6.2, 10.82], [0.01, 4.14, 11.05], [0.01, 6.2, 12.76], [2.08, 4.14, 12.77], [2.08, 6.21, 12.95], [0.04, 6.19, 14.91], [2.08, 4.16, 14.93], [0.0, 4.13, 14.91], [2.04, 6.3, 17.02], [0.05, 6.03, 17.05], [2.26, 4.2, 17.02], [0.02, 8.28, 7.26], [2.05, 10.33, 6.92], [2.07, 10.35, 8.87], [8.28, 10.35, 8.87], [2.08, 8.28, 8.87], [2.06, 10.34, 10.82], [0.01, 8.28, 11.05], [0.01, 10.36, 12.76], [2.08, 8.28, 12.77], [2.08, 10.35, 12.95], [0.04, 10.36, 14.91], [2.08, 8.28, 14.93], [0.03, 8.28, 14.84], [2.03, 10.26, 17.02], [0.04, 10.53, 17.05], [1.86, 8.28, 17.07], [0.02, 12.42, 7.26], [2.05, 14.47, 6.92], [2.07, 14.49, 8.87], [8.28, 14.49, 8.87], [2.08, 12.42, 8.87], [2.06, 14.48, 10.82], [0.01, 12.42, 11.05], [8.27, 14.47, 12.74], [2.08, 12.41, 12.76], [2.06, 14.49, 12.93], [8.28, 14.48, 14.87], [2.08, 12.39, 14.93], [8.28, 12.42, 14.9], [2.05, 14.45, 17.09], [8.23, 14.35, 16.97], [2.26, 12.36, 17.01], [4.16, 0.0, 7.26], [6.19, 2.05, 6.92], [6.21, 2.07, 8.87], [4.14, 2.07, 8.87], [6.22, 16.56, 8.87], [6.2, 2.06, 10.82], [4.15, 0.0, 11.05], [4.13, 2.07, 12.76], [6.2, 16.56, 12.67], [6.2, 2.07, 12.93], [4.09, 2.06, 14.9], [6.19, 16.55, 14.8], [4.11, 16.56, 14.85], [6.17, 2.01, 16.84], [4.12, 1.83, 17.03], [6.26, 16.56, 16.86], [4.16, 4.14, 7.26], [6.19, 6.19, 6.92], [6.21, 6.21, 8.87], [4.14, 6.21, 8.87], [6.22, 4.14, 8.87], [6.2, 6.2, 10.82], [4.15, 4.14, 11.05], [4.15, 6.22, 12.8], [6.19, 4.14, 12.76], [6.22, 6.21, 12.95], [4.14, 6.23, 14.98], [6.2, 4.14, 14.9], [4.14, 4.15, 14.92], [6.33, 6.19, 17.0], [4.2, 6.54, 17.06], [5.99, 4.13, 17.01], [4.16, 8.28, 7.26], [6.19, 10.33, 6.92], [6.21, 10.35, 8.87], [4.14, 10.35, 8.87], [6.22, 8.28, 8.87], [6.2, 10.34, 10.82], [4.15, 8.28, 11.05], [4.15, 10.34, 12.79], [6.23, 8.28, 12.77], [6.22, 10.35, 12.95], [4.14, 10.32, 14.97], [6.26, 8.28, 14.92], [4.17, 8.28, 14.88], [6.32, 10.37, 16.99], [4.19, 10.02, 17.04], [6.64, 8.28, 16.99], [4.16, 12.42, 7.26], [6.19, 14.47, 6.92], [6.21, 14.49, 8.87], [4.14, 14.49, 8.87], [6.22, 12.42, 8.87], [6.2, 14.48, 10.82], [4.15, 12.42, 11.05], [4.13, 14.48, 12.75], [6.19, 12.41, 12.76], [6.2, 14.48, 12.92], [4.09, 14.49, 14.89], [6.2, 12.41, 14.9], [4.14, 12.41, 14.92], [6.17, 14.54, 16.83], [4.12, 14.72, 17.01], [5.99, 12.43, 17.01], [6.51, 11.09, 31.48], [3.27, 8.23, 31.48], [0.75, 6.9, 30.8], [0.75, 9.66, 31.04], [5.8, 8.3, 30.13], [3.98, 11.02, 30.12], [6.76, 11.07, 28.62], [3.02, 8.24, 28.62], [1.59, 10.91, 28.61], [8.19, 8.4, 28.61], [4.89, 6.9, 28.58], [4.89, 9.66, 28.58], [3.98, 11.02, 27.01], [5.8, 8.3, 27.01], [0.76, 6.9, 26.36], [0.74, 9.65, 26.22], [3.21, 8.24, 25.8], [6.57, 11.09, 25.8], [2.43, 11.07, 24.46], [7.35, 8.22, 24.46], [4.89, 6.9, 23.9], [4.9, 9.66, 24.04], [1.68, 8.29, 23.2], [8.11, 11.01, 23.18], [2.62, 11.07, 21.62], [7.21, 8.26, 21.61], [5.72, 10.94, 21.54], [4.08, 8.33, 21.59], [0.79, 6.89, 21.57], [0.8, 9.66, 21.57], [8.26, 11.08, 19.96], [1.67, 8.28, 20.0], [4.39, 6.76, 19.17], [4.37, 9.8, 19.14], [6.87, 8.29, 18.86], [2.79, 12.19, 18.82], [6.51, 0.05, 31.48], [3.27, 13.75, 31.48], [0.75, 12.42, 30.8], [0.75, 15.18, 31.04], [5.8, 13.82, 30.13], [3.98, 16.54, 30.12], [6.76, 0.03, 28.62], [3.02, 13.76, 28.62], [1.59, 16.43, 28.61], [8.19, 13.92, 28.61], [4.89, 12.42, 28.58], [4.89, 15.18, 28.58], [3.98, 16.54, 27.01], [5.8, 13.82, 27.01], [0.76, 12.42, 26.36], [0.74, 15.17, 26.22], [3.21, 13.76, 25.8], [6.57, 0.05, 25.8], [2.43, 0.03, 24.46], [7.35, 13.74, 24.46], [4.89, 12.42, 23.9], [4.9, 15.18, 24.04], [1.69, 13.78, 23.32], [8.06, 16.54, 23.36], [2.64, 0.01, 21.75], [7.14, 13.72, 21.67], [5.54, 16.49, 21.54], [4.15, 13.77, 21.59], [0.73, 12.41, 21.68], [0.69, 15.21, 21.88], [7.99, 16.55, 20.4], [1.67, 14.03, 20.37], [5.59, 12.47, 19.12], [4.47, 15.08, 19.15], [7.84, 14.12, 18.81], [2.02, 0.0, 18.92], [6.51, 5.57, 31.48], [3.27, 2.71, 31.48], [0.75, 1.38, 30.8], [0.75, 4.14, 31.04], [5.8, 2.78, 30.13], [3.98, 5.5, 30.12], [6.76, 5.55, 28.62], [3.02, 2.72, 28.62], [1.59, 5.39, 28.61], [8.19, 2.88, 28.61], [4.89, 1.38, 28.58], [4.89, 4.14, 28.58], [3.98, 5.5, 27.01], [5.8, 2.78, 27.01], [0.76, 1.38, 26.36], [0.74, 4.13, 26.22], [3.21, 2.72, 25.8], [6.57, 5.57, 25.8], [2.43, 5.55, 24.46], [7.35, 2.7, 24.46], [4.89, 1.38, 23.9], [4.9, 4.14, 24.04], [1.69, 2.79, 23.32], [8.11, 5.52, 23.19], [2.61, 5.52, 21.62], [7.14, 2.8, 21.68], [5.72, 5.53, 21.55], [4.15, 2.9, 21.6], [0.7, 1.34, 21.88], [0.72, 4.14, 21.69], [8.25, 5.46, 19.97], [1.66, 2.54, 20.38], [4.49, 1.47, 19.2], [5.6, 4.09, 19.11], [7.85, 2.42, 18.81], [2.79, 4.38, 18.83]], "relaxed_positions_A": [[0.02, 0.0, 7.26], [2.05, 2.05, 6.92], [2.07, 2.07, 8.87], [8.28, 2.07, 8.87], [2.08, 16.56, 8.87], [2.06, 2.06, 10.82], [0.01, 0.0, 11.05], [8.28, 2.09, 12.75], [2.05, -0.0, 12.78], [2.06, 2.07, 12.94], [-0.01, 2.07, 14.89], [2.04, 16.56, 14.95], [8.26, 16.56, 14.89], [2.09, 2.12, 17.11], [8.26, 2.19, 16.99], [1.91, 0.0, 17.04], [0.02, 4.14, 7.26], [2.05, 6.19, 6.92], [2.07, 6.21, 8.87], [8.28, 6.21, 8.87], [2.08, 4.14, 8.87], [2.06, 6.2, 10.82], [0.01, 4.14, 11.05], [0.0, 6.19, 12.73], [2.09, 4.14, 12.77], [2.08, 6.2, 12.93], [0.02, 6.2, 14.87], [2.08, 4.16, 14.93], [0.0, 4.13, 14.91], [2.03, 6.32, 17.01], [0.03, 6.1, 16.97], [2.22, 4.2, 17.01], [0.02, 8.28, 7.26], [2.05, 10.33, 6.92], [2.07, 10.35, 8.87], [8.28, 10.35, 8.87], [2.08, 8.28, 8.87], [2.06, 10.34, 10.82], [0.01, 8.28, 11.05], [0.0, 10.37, 12.73], [2.07, 8.28, 12.72], [2.08, 10.36, 12.93], [0.02, 10.36, 14.87], [2.08, 8.28, 14.85], [0.02, 8.28, 14.81], [2.02, 10.24, 17.0], [0.03, 10.46, 16.96], [1.88, 8.28, 16.93], [0.02, 12.42, 7.26], [2.05, 14.47, 6.92], [2.07, 14.49, 8.87], [8.28, 14.49, 8.87], [2.08, 12.42, 8.87], [2.06, 14.48, 10.82], [0.01, 12.42, 11.05], [8.28, 14.47, 12.75], [2.09, 12.42, 12.77], [2.06, 14.49, 12.94], [8.27, 14.48, 14.88], [2.07, 12.4, 14.92], [8.28, 12.42, 14.9], [2.08, 14.44, 17.11], [8.26, 14.37, 16.99], [2.22, 12.36, 17.01], [4.16, 0.0, 7.26], [6.19, 2.05, 6.92], [6.21, 2.07, 8.87], [4.14, 2.07, 8.87], [6.22, 16.56, 8.87], [6.2, 2.06, 10.82], [4.15, 0.0, 11.05], [4.13, 2.06, 12.78], [6.21, 16.56, 12.69], [6.2, 2.07, 12.93], [4.09, 2.07, 14.93], [6.19, 16.56, 14.81], [4.11, 16.56, 14.88], [6.18, 2.01, 16.86], [4.13, 1.9, 17.04], [6.23, 16.56, 16.88], [4.16, 4.14, 7.26], [6.19, 6.19, 6.92], [6.21, 6.21, 8.87], [4.14, 6.21, 8.87], [6.22, 4.14, 8.87], [6.2, 6.2, 10.82], [4.15, 4.14, 11.05], [4.14, 6.22, 12.79], [6.18, 4.14, 12.78], [6.21, 6.21, 12.93], [4.15, 6.23, 14.96], [6.2, 4.15, 14.92], [4.13, 4.15, 14.93], [6.3, 6.19, 17.0], [4.18, 6.5, 17.04], [6.03, 4.13, 17.02], [4.16, 8.28, 7.26], [6.19, 10.33, 6.92], [6.21, 10.35, 8.87], [4.14, 10.35, 8.87], [6.22, 8.28, 8.87], [6.2, 10.34, 10.82], [4.15, 8.28, 11.05], [4.14, 10.34, 12.78], [6.23, 8.28, 12.75], [6.21, 10.35, 12.93], [4.15, 10.33, 14.95], [6.24, 8.28, 14.89], [4.16, 8.28, 14.86], [6.3, 10.36, 16.99], [4.18, 10.06, 17.03], [6.57, 8.28, 16.94], [4.16, 12.42, 7.26], [6.19, 14.47, 6.92], [6.21, 14.49, 8.87], [4.14, 14.49, 8.87], [6.22, 12.42, 8.87], [6.2, 14.48, 10.82], [4.15, 12.42, 11.05], [4.13, 14.49, 12.77], [6.18, 12.41, 12.78], [6.2, 14.48, 12.93], [4.09, 14.49, 14.92], [6.2, 12.41, 14.92], [4.13, 12.41, 14.92], [6.18, 14.54, 16.85], [4.13, 14.66, 17.03], [6.03, 12.43, 17.03], [6.51, 11.09, 31.55], [3.27, 8.23, 31.55], [0.75, 6.9, 30.87], [0.75, 9.66, 31.11], [5.8, 8.3, 30.2], [3.98, 11.02, 30.19], [6.76, 11.07, 28.69], [3.02, 8.24, 28.69], [1.59, 10.91, 28.68], [8.19, 8.4, 28.68], [4.89, 6.9, 28.65], [4.89, 9.66, 28.65], [3.98, 11.02, 27.08], [5.8, 8.3, 27.08], [0.76, 6.89, 26.43], [0.75, 9.65, 26.29], [3.21, 8.24, 25.87], [6.57, 11.09, 25.87], [2.43, 11.07, 24.53], [7.35, 8.22, 24.53], [4.89, 6.89, 23.97], [4.9, 9.66, 24.11], [1.68, 8.29, 23.3], [8.11, 11.01, 23.28], [2.62, 11.06, 21.71], [7.21, 8.26, 21.7], [5.67, 10.96, 21.61], [4.11, 8.33, 21.65], [0.79, 6.89, 21.65], [0.79, 9.66, 21.66], [8.23, 11.08, 20.1], [1.69, 8.28, 20.16], [4.39, 6.76, 19.18], [4.38, 9.79, 19.15], [6.89, 8.28, 18.88], [2.69, 12.1, 18.85], [6.51, 0.05, 31.55], [3.27, 13.75, 31.55], [0.75, 12.42, 30.87], [0.75, 15.18, 31.11], [5.8, 13.82, 30.2], [3.98, 16.54, 30.19], [6.76, 0.03, 28.69], [3.02, 13.76, 28.69], [1.59, 16.43, 28.68], [8.19, 13.92, 28.68], [4.89, 12.42, 28.65], [4.89, 15.18, 28.65], [3.98, 16.54, 27.08], [5.8, 13.82, 27.08], [0.76, 12.41, 26.43], [0.75, 15.17, 26.29], [3.21, 13.76, 25.87], [6.57, 0.05, 25.87], [2.43, 0.03, 24.53], [7.35, 13.74, 24.53], [4.89, 12.41, 23.97], [4.9, 15.18, 24.11], [1.68, 13.79, 23.38], [8.06, 16.54, 23.42], [2.63, 0.0, 21.82], [7.16, 13.74, 21.74], [5.57, 16.49, 21.6], [4.17, 13.76, 21.66], [0.73, 12.42, 21.74], [0.72, 15.2, 21.91], [8.04, 16.55, 20.46], [1.7, 14.01, 20.41], [5.57, 12.45, 19.14], [4.5, 15.08, 19.18], [7.89, 14.06, 18.83], [2.09, 0.0, 18.94], [6.51, 5.57, 31.55], [3.27, 2.71, 31.55], [0.75, 1.38, 30.87], [0.75, 4.14, 31.11], [5.8, 2.78, 30.2], [3.98, 5.5, 30.19], [6.76, 5.55, 28.69], [3.02, 2.72, 28.69], [1.59, 5.39, 28.68], [8.19, 2.88, 28.68], [4.89, 1.38, 28.65], [4.89, 4.14, 28.65], [3.98, 5.5, 27.08], [5.8, 2.78, 27.08], [0.76, 1.37, 26.43], [0.75, 4.13, 26.29], [3.21, 2.72, 25.87], [6.57, 5.57, 25.87], [2.43, 5.55, 24.53], [7.35, 2.7, 24.53], [4.89, 1.37, 23.97], [4.9, 4.14, 24.11], [1.68, 2.78, 23.38], [8.12, 5.52, 23.28], [2.62, 5.53, 21.71], [7.16, 2.79, 21.74], [5.68, 5.51, 21.61], [4.17, 2.9, 21.66], [0.72, 1.34, 21.92], [0.72, 4.13, 21.75], [8.23, 5.46, 20.1], [1.7, 2.55, 20.41], [4.52, 1.48, 19.21], [5.57, 4.1, 19.12], [7.88, 2.48, 18.84], [2.7, 4.46, 18.86]], "largest_force_eV_per_A": 0.026}, "run_times": ["structure search with the learned potential PET-MAD and D3 (236 atoms): 490 s on 16 vCPUs (Intel Xeon).", "r²SCAN+rVV10 relaxation of a slab in our DFT code, 4 runs (128 to 236 atoms): 663 to 10,973 s each on 16 vCPUs (AMD EPYC, Intel Xeon).", "r²SCAN+rVV10 single point of a slab in our DFT code (236 atoms): 2,010 s on 60 vCPUs (Intel Xeon).", "r²SCAN+rVV10 relaxation of a slab in our DFT code, 3 runs (108 to 236 atoms): 339 to 2,388 s each on 16 vCPUs (AMD EPYC, Intel Xeon).", "r²SCAN+rVV10 single point of a slab in our DFT code, 2 runs (128 atoms): 305 to 608 s each on 16 vCPUs (AMD EPYC, Intel Xeon).", "r²SCAN+rVV10 single point of a slab in our DFT code, 2 runs (108 to 236 atoms): 191 to 605 s each on 16 vCPUs (AMD EPYC).", "a step, with no result as it stopped with an error, 2 runs: 867 to 1,047 s each on 16 vCPUs (AMD EPYC)."]}